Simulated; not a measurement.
{"formula": "LiCuPtO4", "space_group": "Imma", "property": "plasma frequency and Fermi velocity", "method": {"name": "r²SCAN+U (U = 3 eV on Cu)", "program": "The DFT code and BoltzTraP2 26.3.1", "known_error": "In our tests on 28 metals, its plasma frequencies missed the measured ones by 13% in the median and were mostly too high, most of all in the magnets Fe and FeSn, at 1.7 and 2.6 times the measured."}, "notes": ["BoltzTraP2 interpolated the bands from 570 irreducible k-points. The sums over the Fermi surface are at 300 K, without spin–orbit coupling. The plasma frequency is Drude's, unscreened. All electrons are taken to have one mean free path λ, which isn't calculated. Correlations that make electrons heavier are left out.", "These figures depend on the U, and this method can leave a real Mott insulator metallic.", "These are the figures of the magnetic order that is given, and can change much with that order.", "The remaining notes are on the crystal's structure and ground state.", "r²SCAN+U can choose the wrong magnetic order, or give one to a crystal that really has none."], "caution": "The crystal's structure or ground state is in some doubt; see the notes after the results.", "values": {"plasma_frequency_eV": 1.78, "rms_fermi_velocity_1e5_m_per_s": 1.79, "resistivity_times_mean_free_path_1e-16_ohm_m2": 30.3, "lowest_plasma_frequency_eV": 1.11, "highest_plasma_frequency_eV": 2.41, "resistivity_times_mean_free_path_along_best_axis_1e-16_ohm_m2": 16.7, "resistivity_times_mean_free_path_along_worst_axis_1e-16_ohm_m2": 72.7, "spin_polarisation_of_current_percent": 100}, "structure": {"cell": {"a": 5.625, "b": 6.068, "c": 9.005}, "sites": [["Li", "4e", 0, 0.25, 0.6565], ["Cu", "4c", 0.25, 0.25, 0.25], ["Pt", "4a", 0, 0, 0], ["O", "8h", 0, 0.0384, 0.2201], ["O", "8i", 0.2264, 0.25, 0.9788]], "relaxed_in": "r²SCAN+U (U = 3 eV on Cu)", "starting_structure": "a calculated one from the Alexandria database"}, "ground_state": {"method": "r²SCAN+U", "program": "dft", "energy_above_hull_meV_per_atom": 11, "magnetic_order": "ferrimagnetic"}, "notes_on_the_results": {"notes": ["The plasma frequency is 2.41 eV along b, 1.59 along a and 1.11 along c, with a root mean square of 1.78.", "The resistivity times λ is 16.7 × 10⁻¹⁶ Ω m² along b, 39.0 along a and 72.7 along c, with a harmonic mean of 30.3.", "The mean plasma frequency is 1.78 eV for the spin of the positive moments and 0.01 eV for the spin of the negative moments, which add in squares. In these sums the two spins have 0.41 and 0.00 states per eV and atom. With one relaxation time, the current's spin polarisation is 100%, in favour of the spin of the positive moments.", "The remaining notes are on the crystal's structure and ground state.", "The crystal comes out as a metal with its U, which suits insulators: a U favours moments, and an order of charges or orbitals that would open a gap can be missed."]}, "run_times": {"this_property": ["r²SCAN+U single point with band energies, 5 runs (14 atoms, 576 k-points, spin-polarised): from 26 s (bands at 84 k-points) to 69 s (bands at 570 k-points) on 16 vCPUs (Intel Xeon), summing to 4.0 min.", "BoltzTraP2, band interpolation and Boltzmann transport, 3 runs (14 atoms, 6 bands): from 3 s (84 irreducible k-points) to 4 s (570 irreducible k-points) on 4 vCPUs (AMD EPYC), summing to 10 s.", "Together these used 65 vCPU-minutes."]}}